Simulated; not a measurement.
{"film": "amorphous In–Ga–Zn oxide (In:Ga:Zn = 3:1:1)", "defect": "an added O₂ molecule", "series": "O₂ molecules in amorphous In–Ga–Zn oxide (In:Ga:Zn = 3:1:1), from site to site", "method": "Plane-wave PAW DFT in our DFT code, at the one k-point (¼, ¼, ¼) and at the film's own fixed lattice. r²SCAN found the structures, with the middle of a smooth cutoff at 330 eV in the searches and then at 540 eV. HSE06, DD-PBE0 and HISS are single points at those structures, at 510 eV. DD-PBE0 has 1/ε∞ = 0.26 of exact exchange, by the film's calculated ε∞, and HISS is a double range-separated hybrid. An even number of electrons was relaxed without spin, and then tested for a lower magnetic state in r²SCAN, but not in the hybrids. \"HSE06, relaxed\" is no single point, but has each structure converged again in HSE06. At each charge DFT relaxed starting structures about the site. Where a first round of those gave a form of the wanted sort, with an even number of electrons, a learned potential proposed more. The lowest form of that sort was taken, which needn't be the lowest in the cell. Where hops were searched, it then settled, step by step, into any lower minimum that it reaches with its charge kept, either over less than 0.2 eV or, if that minimum is no hop away, by a way no higher than its lowest hop. The film wasn't annealed about it. The two added O stay bonded: as a molecule at 0, a superoxide at −1 and a peroxide at −2. Unlike other even forms, the molecule was relaxed with spin, as a triplet, and has to keep at least 1.4 of its spin of 2 on its own atoms. Two separate added O may lie lower, and so may the charge −4, as two oxide ions. The first starts lay within about 3.5 Å of the chosen O, and were followed wherever they relaxed to. No dispersion correction was added, which would lower a molecule's energy in the film. Its turning and rattling are treated as harmonic vibrations, which is crude in a wide void. A formation energy has the Fermi level at the same method's conduction edge, counts O from ½O₂ at rest, and has Kumagai and Oba's correction for a charge's images. A level (q/q′) is the Fermi level at which those charges' lowest forms tie. Unless they say otherwise, levels are counted from the same method's conduction edge in the perfect cell, with its atoms at rest, so a positive one is in the band. The valence edge is that cell's highest filled level, and a level under it means that the holes would rather be in the band. Two charges' forms may lie at different places, and what is calculated from both then includes the energy of that move. The edges are from a 2×2×2 mesh through Γ. Electrons that spread over more than a quarter of the atoms are the band's, and give no value. Atoms' charges and spins, lengths and harmonic wavenumbers are r²SCAN's, the last with all but the defect's own atoms held. A free energy adds the ideal gases, those atoms' modes and an O₂'s spin states, less the chosen O's three modes for each O of the film that those atoms include or replace, and no other change in the film's vibrations or edges. To see whether the glass itself had relaxed, each of r²SCAN's forms was undone and relaxed, which can miss a gain. A form one hop away wasn't, and may include one. It's the end of a hop that was recorded, and others may end lower. In, Ga and Zn count as bonded to O, F or N within 2.65, 2.35 and 2.5 Å, and to Cl within 0.35 more. Two anions are bonded within 2.1 Å, or 2.3 with Cl. A metal's count of O leaves out an added O₂. Its bond to O is broken or made if it passes that length by 0.15 Å on both sides. Coordinates are in Å from the middle of the defect's anions, or from the O that has most of a lone hole, as are a form's distances to the chosen site and to other forms. The film's change leaves out any atom that is added or taken out, with its bonds.", "film's_making": "The film is modelled by 8 cubic, periodic and stoichiometric cells of 168 atoms, with no surface and no hydrogen of their own. A learned potential cooled each from a melt, at 10 K/ps from 1,900 to 700 K, at no pressure. r²SCAN relaxed the cells to zero pressure, though a cube keeps a shear stress of about 1 GPa, and aged them: it put a vacancy (neutral, and +2) or a proton at each O, or a hydride beside each metal atom, relaxed, undid that and relaxed again, and kept any form that was over 0.04 eV lower with no O–O or metal–metal bond. A wider search can still find lower ones. A sputtered or ALD film isn't made so, and its structure may differ.", "known_errors": "At 30 sites of ten such defects in three compositions, r²SCAN's search was repeated with up to twice the starts and other random shakes. Of their 55 forms, 51 kept their energy within 0.05 eV. The other four differed by 0.3 to 0.5 eV (20 to 35% of r²SCAN's mean gap), two each way, so a search can miss a lower form. In cells four times as large, relaxed again in r²SCAN at the lower cutoff and with no new search, 55 formation energies moved by 0.13 eV, and 39 levels by 0.12 (root mean squares; both about 9% of that gap). Those of charged added O, of two holes and of two trapped electrons moved by up to 0.5. At the same structures, 16 r²SCAN levels differed in VASP by 0.04 eV, and 47 formation energies by 0.08 (root mean squares; 3 and 6% of that gap). From each method's conduction edge, 27 two-electron levels of added O, and of N, F or Cl in an O's place, lay on average 0.60 eV higher in r²SCAN than in the RPA with G₀W₀'s edge, and 0.42 higher in HSE06 (20 and 14% of G₀W₀'s gap). DD-PBE0's and HISS's differed from the RPA's by 2 and 4% of it (root mean squares).", "lab_check": "No energy or level of this defect in an amorphous film was compared with a measurement, so those and their trends with composition are unchecked. We found no sound measured energy of a peroxide of In, Ga or Zn. In crystals, the enthalpies of making Li₂O₂, SrO₂ and BaO₂ from their metals' oxides and O₂ were compared with measured ones, at 298 K and with r²SCAN's harmonic modes. HSE06's were too high by 0.29 eV for each added O (a root mean square; 49% of their size), which misses our bar of 0.2 eV, DD-PBE0's by 49%, HISS's by 41% and r²SCAN's by 27%. HSE06's changes between metals were off by 17% of the measured changes, within our bar of 50%. HSE06's gap of amorphous InGaZnO₄ is 21% under measured ones, and DD-PBE0's and HISS's are 8 to 9% over.", "cell": {"atoms": "In42 Ga14 Zn14 O98", "side_Å": 13.01, "film's_density_g/cm³": 6.27}, "site": "cell 1, site 111, an O that was chosen beside its cell's widest void", "cell's_gap_eV": {"r²SCAN": 1.2, "HSE06": 2.21, "DD-PBE0": 3.0, "HISS": 3.12, "HSE06, relaxed": 2.32}, "calculated_static_permittivity_in_the_correction": 13.9, "charges": [{"charge": "0", "starting_structures": "28, of which 4 shared their charge with a band, or had another spin on the molecule", "it_is": "a triplet O₂ molecule", "bonds": ["O–O at 1.210 Å"], "its_anions": [{"atom": "O", "its_metals_(and_how_many_O_each_has)": "none", "Bader_charge_e": -0.04, "spin": 0.94}, {"atom": "O", "its_metals_(and_how_many_O_each_has)": "none", "Bader_charge_e": -0.09, "spin": 0.89}], "from_the_chosen_site_Å": 2.46, "film's_change": {"furthest_move": "Zn by 0.76 Å", "move_over_0.5_Å": "1 Zn", "bonds_broken": "1 Zn–O", "bonds_made": "1 Zn–O"}, "its_own_atoms'_wavenumbers_cm⁻¹": [1537, 177, 170, 116, 102, 85], "formation_energy_eV": {"r²SCAN": 0.34, "HSE06": 0.75, "DD-PBE0": 0.74, "HISS": 0.66, "HSE06, relaxed": 0.75}, "to_add_for_a_free_energy_eV": {"against": "0.2 bar of O₂", "100 °C": 0.6, "250 °C": 0.82}}, {"charge": "−1", "starting_structures": "14", "it_is": "a superoxide ion", "bonds": ["O–O at 1.322 Å"], "its_anions": [{"atom": "O", "its_metals_(and_how_many_O_each_has)": "none", "Bader_charge_e": -0.32, "spin": 0.56}, {"atom": "O", "its_metals_(and_how_many_O_each_has)": "In at 2.35 Å (5 O), In at 2.53 Å (4 O)", "Bader_charge_e": -0.47, "spin": 0.4}], "from_the_chosen_site_Å": 2.57, "film's_change": {"furthest_move": "Zn by 0.84 Å", "move_over_0.5_Å": "1 Zn", "bonds_broken": "1 Zn–O", "bonds_made": "1 Zn–O"}, "atoms_within_3.5_Å_xyz": "O -0.34 0.56 -0.06; O 0.34 -0.56 0.06; In -1.16 -2.30 -0.43; In 2.64 -0.17 1.05; O -1.46 -1.08 -2.19; O -0.96 -0.62 2.63; O 2.34 1.75 0.60; Zn 1.70 2.22 -1.15; O -2.96 -1.24 0.20; O 1.57 0.94 -2.65; O 0.47 -3.18 0.76; Zn -1.54 2.96 -0.01; In -3.05 0.09 -1.44; In 0.14 -0.53 -3.34; O -2.30 1.99 -1.50; Zn -1.72 1.15 2.76; O 3.15 -1.34 -0.62", "its_own_atoms'_wavenumbers_cm⁻¹": [1170, 325, 216, 183, 168, 81], "highest_filled_Kohn–Sham_level,_where_it's_over_the_valence_edge_and_lies_at_the_defect,_from_the_conduction_edge_eV": {"r²SCAN": -0.2, "HSE06": -1.35, "DD-PBE0": -2.15, "HISS": -2.43, "HSE06, relaxed": -1.25}, "formation_energy_eV": {"r²SCAN": 0.26, "HSE06": 0.47, "DD-PBE0": 0.12, "HISS": -0.06, "HSE06, relaxed": 0.44}, "of_which_the_images'_correction_in_r²SCAN_eV": 0.09, "to_add_for_a_free_energy_eV": {"against": "0.2 bar of O₂", "100 °C": 0.65}}, {"charge": "−2", "starting_structures": "40", "it_is": "a peroxide ion", "bonds": ["O–O at 1.506 Å"], "its_anions": [{"atom": "O", "its_metals_(and_how_many_O_each_has)": "In at 2.22 Å (4 O), In at 2.38 Å (5 O)", "Bader_charge_e": -0.67}, {"atom": "O", "its_metals_(and_how_many_O_each_has)": "In at 2.17 Å (4 O), In at 2.23 Å (5 O), In at 2.27 Å (5 O)", "Bader_charge_e": -0.75}], "from_the_chosen_site_Å": 3.37, "film's_change": {"furthest_move": "O by 1.28 Å", "move_over_0.5_Å": "4 O, 1 Zn and 1 In", "bonds_broken": "3 In–O and 1 Zn–O", "bonds_made": "3 In–O, 1 Ga–O and 1 Zn–O"}, "its_own_atoms'_wavenumbers_cm⁻¹": [845, 531, 368, 328, 213, 199], "highest_filled_Kohn–Sham_level,_where_it's_over_the_valence_edge_and_lies_at_the_defect,_from_the_conduction_edge_eV": {"r²SCAN": -0.72, "HSE06": -1.82, "DD-PBE0": -2.61, "HSE06, relaxed": -1.78}, "formation_energy_eV": {"r²SCAN": 0.31, "HSE06": 0.53, "DD-PBE0": -0.16, "HISS": -0.3, "HSE06, relaxed": 0.47}, "of_which_the_images'_correction_in_r²SCAN_eV": 0.27, "to_add_for_a_free_energy_eV": {"against": "0.2 bar of O₂"}}], "between_the_charges'_forms_in_r²SCAN_Å": {"0 and −1": 0.3, "0 and −2": 1.9, "−1 and −2": 1.5}, "levels_from_the_conduction_edge_eV": {"(0/−2)": {"r²SCAN": -0.01, "HSE06": -0.11, "DD-PBE0": -0.45, "HISS": -0.48, "HSE06, relaxed": -0.14}, "(0/−1)": {"r²SCAN": -0.08, "HSE06": -0.28, "DD-PBE0": -0.62, "HISS": -0.72, "HSE06, relaxed": -0.32}, "(−1/−2)": {"r²SCAN": 0.06, "HSE06": 0.06, "DD-PBE0": -0.28, "HISS": -0.23, "HSE06, relaxed": 0.03}}, "correlation_energy_U,_the_second_electron's_level_less_the_first's_eV": {"r²SCAN": 0.14, "HSE06": 0.34, "DD-PBE0": 0.34, "HISS": 0.49, "HSE06, relaxed": 0.35}, "stablest_of_these_charges_at_the_conduction_edge,_before_any_hop": {"r²SCAN": "−1", "HSE06": "−1", "DD-PBE0": "−2", "HISS": "−2", "HSE06, relaxed": "−1"}, "those_methods_agree_on_it": false, "notes": ["At charge 0, the film doesn't go back once the defect is undone, but in r²SCAN stays 0.05 eV over where it began.", "At charge −1, in r²SCAN, the highest filled level lies over the conduction edge or within 0.3 eV of it, so in a larger cell the band may take its electrons.", "At charge −1, the film doesn't go back once the defect is undone, but in r²SCAN stays 0.05 eV over where it began."], "note_on_the_runs": "A run of rough relaxations has up to four, with the time of all and the steps of the longest.", "run_times": ["rough r²SCAN relaxations of a search, in our DFT code, 8 runs (168 to 170 atoms): 60 to 4,448 s each on 8 vCPUs (AMD EPYC, Intel Xeon).", "rough r²SCAN relaxations of a search, in our DFT code, 28 runs (168 to 170 atoms): 70 to 1,178 s each on 4 vCPUs (AMD EPYC, Intel Xeon).", "relaxations with a learned potential, and not DFT, 2 runs (170 atoms): 7 to 10 s each on one shared H100.", "r²SCAN relaxation and single point, in our DFT code (170 atoms): 724 s on 16 vCPUs (Intel Xeon).", "single points in HSE06, DD-PBE0, HISS, with the search for lower states, in our DFT code, 3 runs (170 atoms): 45 to 166 s each on one H100.", "HSE06 relaxation and single point, in our DFT code, 3 runs (170 atoms): 27 to 78 s each on one H100.", "r²SCAN force constants by finite differences, in our DFT code, 4 runs (168 to 170 atoms): 470 to 1,351 s each on 8 vCPUs (AMD EPYC, Intel Xeon).", "r²SCAN relaxation and single point, in our DFT code, 4 runs (168 to 170 atoms): 158 to 1,044 s each on 8 vCPUs (AMD EPYC, Intel Xeon).", "the molecule O₂ in each method, in our DFT code (2 atoms): 46 s on one H200.", "r²SCAN relaxation and single point, in our DFT code (168 atoms): 18 s on one H200.", "single points in HSE06, DD-PBE0, HISS, with the search for lower states, in our DFT code (168 atoms): 39 s on one H200.", "HSE06 relaxation and single point, in our DFT code (168 atoms): 21 s on one H200.", "single points in r²SCAN, HSE06, DD-PBE0, HISS, with the search for lower states, in our DFT code (168 atoms): 128 s on one H200.", "single points in HSE06, with the search for lower states, in our DFT code (168 atoms): 41 s on one H200."]}